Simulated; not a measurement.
{"formula": "ZnS", "space_group": "P3m1", "property": "band gap under pressure", "method": {"name": "r²SCAN, from cells of slightly less and more volume with the shape and atoms relaxed, at 0 K", "program": "dft", "known_error": "In our tests of r²SCAN on nine mostly stiff crystals without moments, the gap's dE/d ln V was on average 1.0 eV from the measured one and its dE/dP 7 meV per GPa, though a soft crystal's error per GPa can be many times that."}, "notes": ["The remaining notes are on the crystal's structure and ground state.", "The gap in r²SCAN is typically 20 to 30% too narrow, by our tests."], "structure": {"cell": {"a": 3.809, "c": 24.933}, "sites": [["Zn", "1a", 0, 0, 0], ["Zn", "1a", 0, 0, 0.2502], ["Zn", "1a", 0, 0, 0.5004], ["Zn", "1b", "1/3", "2/3", 0.125], ["Zn", "1b", "1/3", "2/3", 0.3754], ["Zn", "1b", "1/3", "2/3", 0.7502], ["Zn", "1c", "2/3", "1/3", 0.6252], ["Zn", "1c", "2/3", "1/3", 0.8752], ["S", "1a", 0, 0, 0.0936], ["S", "1a", 0, 0, 0.3439], ["S", "1a", 0, 0, 0.594], ["S", "1b", "1/3", "2/3", 0.2187], ["S", "1b", "1/3", "2/3", 0.4691], ["S", "1b", "1/3", "2/3", 0.8439], ["S", "1c", "2/3", "1/3", 0.7188], ["S", "1c", "2/3", "1/3", 0.9688]], "relaxed_in": "r²SCAN", "starting_structure": "a calculated one from the Materials Project"}, "values": {"gap_slope_with_pressure_meV_per_GPa": 58.8, "gap_slope_with_log_volume_eV": -4.61, "least_direct_gap_slope_with_log_volume_eV": -4.61, "hydrostatic_bulk_modulus_GPa": 78.4}, "measured": ["Measured on ZnS (β, F-43m): bulk modulus 76.6 GPa.", "Measured on ZnS (phase not stated): bulk modulus 77.6 GPa.", "Measured on ZnS (F-43m): bulk modulus 77.1 GPa.", "Measured on ZnS (phase not stated): pressure slope of the gap 57 meV/GPa (direct gap E0).", "Measured on ZnS (phase not stated): pressure slope of the gap 63.5 meV/GPa (linear coefficient)."], "ground_state": {"method": "r²SCAN", "program": "dft", "energy_above_hull_meV_per_atom": 0, "band_gap_eV": 2.74, "magnetic_order": "none"}, "notes_on_the_results": {"notes": ["With 2% less and more volume (steps of 0.02 in ln V), and the shape and atoms relaxed, the pressure changes by +1.64 and −1.50 GPa, which is a bulk modulus of 78.4 GPa. Each 1% of volume changes a by 0.34% and c by 0.32%.", "The r²SCAN gap changes by +93 meV when squeezed and by −92 meV when stretched, so dE/d ln V is −4.61 eV and dE/dP is 58.8 meV per GPa.", "The gap stays direct, so the least direct gap has nearly the same slope."]}, "run_times": {"this_property": ["r²SCAN relaxation in a fixed cell, 5 runs (16 atoms, 144 k-points): from 9 s (1 step) to 12 s (3 steps) on 16 vCPUs (AMD EPYC), summing to 50 s.", "r²SCAN single point with band energies, 3 runs (16 atoms, 36 k-points, bands at 26 k-points): 24 s each on 4 vCPUs (Intel Xeon), summing to 72 s.", "Together these used 18 vCPU-minutes."]}}